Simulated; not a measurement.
{"formula": "Hg2TaBr5", "space_group": "I4mm", "property": "band gap", "method": {"name": "HSE06, without phonons or spin–orbit coupling, but for the values that name the coupling", "program": "dft", "known_error": "We have no test on such crystals, and in our tests on other compounds of early transition metals HSE06 was usually wider than the measured gap, mostly an edge of absorption, by 0.4 to 1.0 eV."}, "notes": ["The change that spin–orbit coupling makes to the gap is from HSE06 made self-consistent with it.", "Coordinates of k are in the reciprocal axes of the conventional cell."], "caution": "Some of these results are doubtful; see the notes after them.", "values": {"band_gap_eV": 0.13, "gap_type": "indirect, but nearly direct", "valence_top_at": "zone-boundary point k = (0.5, 0.5, 0)", "conduction_bottom_at": "zone-boundary point k = (0.5, 0.5, 0.5)", "least_direct_gap_eV": 0.15, "least_direct_gap_at": "zone-boundary point k = (0.5, 0.5, 0)", "band_gap_with_spin_orbit_eV": 0.1, "least_direct_gap_with_spin_orbit_eV": 0.12}, "structure": {"cell": {"a": 9.163, "c": 6.243}, "sites": [["Hg", "4b", 0, 0.5, 0], ["Ta", "2a", 0, 0, 0.2798], ["Br", "2a", 0, 0, 0.6621], ["Br", "8c", 0.1842, 0.1842, 0.1835]], "relaxed_in": "r²SCAN+rVV10", "starting_structure": "a calculated one from the Alexandria database"}, "ground_state": {"method": "r²SCAN+rVV10", "program": "dft", "energy_above_hull_meV_per_atom": 111, "band_gap_eV": 0.07, "band_gap_with_spin_orbit_eV": 0.0, "magnetic_order": "none"}, "notes_on_the_results": {"notes": ["In so narrow a gap the coupling may have inverted the bands, which this calculation doesn't check.", "The remaining notes are on the crystal's structure and ground state.", "The crystal's relaxation moved far from the starting structure.", "Spin–orbit coupling takes the ground state's density of states at the Fermi level from 0.00 to 0.08 per eV per atom."]}, "run_times": {"this_property": ["HSE06 single point with band energies, 7 runs (8 atoms): from 16 s (45 k-points, bands at 1 k-point) to 35 s (81 k-points, bands at 4 k-points) on 16 vCPUs (Intel Xeon), summing to 3.2 min.", "HSE06 single point, 2 runs (8 atoms): 12 s (45 k-points) and 26 s (81 k-points) on 16 vCPUs (Intel Xeon).", "HSE06+SOC single point with band energies, 8 runs (8 atoms, 45 k-points): from 79 s (bands at 2 k-points) to 5.4 min (bands at 7 k-points) on 16 vCPUs, summing to 31 min.", "Together these used 9.3 vCPU-hours."]}}